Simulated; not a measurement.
{"formula": "NaFe2Mo3O12", "space_group": "P-1", "property": "relaxed structure and formation energy", "method": {"name": "r²SCAN+U (U = 2.5 eV on Fe and 2.7 eV on Mo)", "program": "dft", "known_error": "On oxides and halides with a U in our tests, it missed measured formation enthalpies by 0.03 eV per atom and volumes by 1% on average. Its competing phases and elements may have used any of our builds. Put on one zero, their energies agreed within 0.13 meV per atom in nine of ten, but about one magnetic run in fifty ended in another state."}, "notes": ["The hull is built from a list of measured and predicted phases of these elements, in the same method. Most of those were relaxed by a learned potential and then loosely by DFT, which in a few left the potential's cell as it was.", "The energies of the metals with a U, and of O₂, F₂ and Cl₂, each have a shift that is fitted to measured formation enthalpies.", "A label such as Fe1 counts that element's sites, in the structure's order.", "The formation energy is relative to bcc Na, Fe's fitted energy, Mo's fitted energy and O₂'s fitted energy.", "Our list of phases has no other structure of this formula, so none was compared.", "In our tests on oxides, the gap in r²SCAN with a U missed measured ones by 0.5 eV on average, and was about as often too wide as too narrow.", "r²SCAN+U can choose the wrong magnetic order, or give one to a crystal that really has none."], "caution": "Some of these results are doubtful; see the notes after them.", "structure": {"cell": {"a": 6.914, "b": 7.022, "c": 11.153, "alpha": 79.75, "beta": 84.14, "gamma": 80.85}, "sites": [["Na", "2i", 0.1566, 0.4241, 0.145], ["Fe", "2i", 0.1877, 0.8291, 0.4918], ["Fe", "2i", 0.2288, 0.22, 0.8845], ["Mo", "2i", 0.2427, 0.901, 0.1474], ["Mo", "2i", 0.275, 0.2949, 0.5454], ["Mo", "2i", 0.2939, 0.7123, 0.8161], ["O", "2i", 0.0654, 0.7509, 0.1283], ["O", "2i", 0.1172, 0.1357, 0.5095], ["O", "2i", 0.1659, 0.7622, 0.6844], ["O", "2i", 0.1855, 0.1462, 0.0681], ["O", "2i", 0.1972, 0.5046, 0.9113], ["O", "2i", 0.2097, 0.5336, 0.4709], ["O", "2i", 0.2301, 0.9151, 0.3009], ["O", "2i", 0.2572, 0.2924, 0.7063], ["O", "2i", 0.255, 0.9293, 0.8863], ["O", "2i", 0.4583, 0.3485, 0.2205], ["O", "2i", 0.4826, 0.7918, 0.5], ["O", "2i", 0.4833, 0.7947, 0.1043]], "relaxed_in": "r²SCAN+U (U = 2.5 eV on Fe and 2.7 eV on Mo)", "before_relaxation": {"source": "a measured one from the Crystallography Open Database", "space_group": "P-1", "cell": {"a": 6.925, "b": 6.951, "c": 11.06, "alpha": 80.2, "beta": 83.68, "gamma": 80.82}, "sites": [["Na", "2i", 0.1449, 0.4105, 0.1825], ["Fe", "2i", 0.1852, 0.8288, 0.4917], ["Fe", "2i", 0.2267, 0.2257, 0.8889], ["Mo", "2i", 0.2408, 0.9, 0.1483], ["Mo", "2i", 0.2751, 0.297, 0.5451], ["Mo", "2i", 0.2935, 0.7178, 0.8124], ["O", "2i", 0.068, 0.7481, 0.127], ["O", "2i", 0.1231, 0.1336, 0.5061], ["O", "2i", 0.1598, 0.7664, 0.6807], ["O", "2i", 0.1854, 0.1492, 0.073], ["O", "2i", 0.2019, 0.5117, 0.9087], ["O", "2i", 0.2104, 0.5362, 0.467], ["O", "2i", 0.223, 0.9124, 0.3043], ["O", "2i", 0.2497, 0.2997, 0.7051], ["O", "2i", 0.256, 0.9338, 0.8849], ["O", "2i", 0.4608, 0.3423, 0.2296], ["O", "2i", 0.4818, 0.7907, 0.4969], ["O", "2i", 0.482, 0.7946, 0.1055]]}}, "values": {"formation_energy_eV_per_atom": -1.917, "energy_above_hull_meV_per_atom": 5, "band_gap_eV": 0.72, "gap_is_direct": true, "least_direct_gap_eV": 0.72, "density_g_per_cm3": 3.89, "volume_Å3_per_atom": 14.57, "magnetic_order": "antiferromagnetic", "kind_of_order_is_decided_in_this_method": true, "net_moment_μB_per_formula_unit": 0.0, "dimensions_of_bonding": 3, "is_polar": false, "nearest_neighbours_Å": {"Mo–O": 1.72, "Fe–O": 1.96, "Na–O": 2.24}, "neighbours": {"Na": "6 O (5 at 2.24 to 2.56 and 1 at 3.08 Å) [3 more O at 3.65 to 3.67 Å]", "Fe1": "6 O at 2.02 to 2.17 Å [FeO₆ octahedron, angles 80 to 100°]", "Fe2": "6 O at 1.96 to 2.05 Å [FeO₆ octahedron, angles 84 to 96°]", "Mo1, Mo2 and Mo3": "4 O at 1.72 to 1.82 Å [MoO₄ tetrahedron, angles 106 to 113°]", "O1 and O4": "1 Mo at 1.79 Å, 1 Fe at 2.02 to 2.03 Å and 1 Na at 2.24 to 2.26 Å", "O2": "1 Mo at 1.80 Å and 2 Fe at 2.08 and 2.17 Å", "O3": "1 Mo at 1.75 Å, 1 Fe at 2.11 Å (Mo–O–Fe 146°) and 1 Na at 3.08 Å", "O5": "1 Mo at 1.82 Å, 1 Fe at 2.05 Å (Mo–O–Fe 129°) and 2 Na at 2.54 and 2.56 Å", "O6, O7, O8, O9, O11 and O12": "1 Mo at 1.73 to 1.81 Å and 1 Fe at 1.96 to 2.11 Å (Mo–O–Fe 143 to 165°)", "O10": "1 Mo at 1.72 Å and 1 Na at 2.28 Å"}, "shortest_distances_of_other_pairs_Å": {"Fe–Fe": 3.26, "Na–Fe": 3.35, "Fe–Mo": 3.36, "Na–Mo": 3.37, "Na–Na": 3.97}, "lowest_mixture_of_other_formulas": [{"formula": "Fe2Mo3O12", "space_group": "Pbcn", "share_of_atoms": 0.472, "formation_energy_eV_per_atom": -1.854, "structure_is_from": "the Materials Project"}, {"formula": "Na2Mo2O7", "space_group": "Cmce", "share_of_atoms": 0.306, "formation_energy_eV_per_atom": -2.091, "structure_is_from": "the Materials Project"}, {"formula": "Fe2O3", "space_group": "R-3c", "share_of_atoms": 0.139, "formation_energy_eV_per_atom": -1.703, "structure_is_from": "the Materials Project"}, {"formula": "MoO2", "space_group": "P4_2/mnm", "share_of_atoms": 0.083, "formation_energy_eV_per_atom": -2.052, "structure_is_from": "the Materials Project"}], "energy_above_that_mixture_meV_per_atom": 5}, "measured": ["Measured at an unlisted temperature: a = 6.925 Å, b = 6.951 Å, c = 11.060 Å, α = 80.20°, β = 83.68° and γ = 80.82° (Muessig et al., Acta Crystallographica B, 2003; COD 2103979). The relaxed volume is 1.6% larger. In the measured cell, the relaxed fractional coordinates put the farthest atom 0.41 Å from its measured place.", "Measured: volume 14.33 Å³/atom (293 K, diffraction).", "Measured: volume 14.37 Å³/atom (293 K, diffraction)."], "notes_on_the_results": {"notes": ["DFT reaches this structure both by itself and after a learned potential has taken the relaxation's first steps. No distortion of lower symmetry was looked for, except any that an order of spins or orbitals brings, so the crystal may be unstable against one.", "The crystal's relaxation moved far from the starting structure.", "Through its 6 O, Na shares edges with 1 Na, 2 Fe and 1 Mo, and corners with 1 Fe and 4 Mo. Through its 6 O, Fe1 shares an edge with 1 Fe, and corners with 1 Na and 6 Mo. Through its 6 O, Fe2 shares edges with 2 Na, and corners with 6 Mo. Through its 4 O, Mo1 shares corners with 2 Na and 4 Fe. Through its 4 O, Mo2 shares corners with 5 Fe. Through its 4 O, Mo3 shares an edge with 1 Na, and corners with 2 Na and 3 Fe.", "The relaxed crystal is itself among the listed phases, one from the Materials Project, and the Materials Project or the COD lists a sample in its space group.", "Occupations of the d shells' natural orbitals, out of 1 for each spin, with U = 2.5 eV on Fe and 2.7 eV on Mo: Fe1, majority 0.99 × 3, 0.98 × 2 and minority 0.95, 0.12, 0.08, 0.03 × 2; Fe2, majority 0.99 × 4, 0.98 and minority 0.24, 0.23, 0.09 × 2, 0.08; Mo1, 0.41, 0.40, 0.39 × 2, 0.38 in both spins; Mo2, 0.41, 0.40 × 2, 0.38 × 2 in both spins. Other sites are left out.", "The electrons with a U may settle in several states, and this is the lowest that a search found in this cell.", "The band gap is direct, at the zone-boundary point k = (0.5, 0, 0). The valence bands are as high at Γ, to within 0.01 eV. The conduction bands are as low at the zone-boundary point k = (0.5, 0, 0.5), to within 0.01 eV. Here k is in the reciprocal axes of the conventional cell."]}, "run_times": {"relaxation_and_ground_state": ["The learned potential PET-OMat, first guess at the structure, which DFT may not use (36 atoms): 13 s on 4 vCPUs (Intel Xeon).", "r²SCAN+U single point, 19 runs: from 40 s (36 atoms, 12 k-points, spin-polarised, light settings) to 4.4 min (36 atoms, 24 k-points, spin-polarised, light settings) on 4 vCPUs, summing to 43 min.", "r²SCAN+U single point, 31 runs (spin-polarised): from 34 s (36 atoms, 24 k-points, light settings) to 3.3 min (72 atoms, 48 k-points) on 16 vCPUs, summing to 40 min.", "r²SCAN+U single point, 8 runs (spin-polarised): from 4 s (36 atoms, 32 k-points, light settings) to 7 s (72 atoms, 16 k-points, light settings) on one H100 GPU, summing to 42 s.", "r²SCAN+U search for the lowest filling of the orbitals, 3 runs (36 atoms, 9 k-points, spin-polarised, light settings): 7.4 to 91 min each on 4 vCPUs, summing to 2.0 h.", "r²SCAN+U relaxation, 8 runs (spin-polarised): from 94 s (36 atoms, 24 k-points, 7 steps) to 11 min (36 atoms, 48 k-points, 13 steps) on 16 vCPUs, summing to 50 min.", "r²SCAN+U single point with band energies (36 atoms, 96 k-points, bands at 144 k-points, spin-polarised): 11 s on one H100 GPU.", "r²SCAN+U single point with band energies (36 atoms, 96 k-points, bands at 22 k-points, spin-polarised): 2.7 min on 16 vCPUs (AMD EPYC).", "Together these used 35 vCPU-hours and 52 s of an H100."]}}